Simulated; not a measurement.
{"formula": "Nb4NiP", "space_group": "P4/mcc", "property": "surface energy and work function", "of": {"face": "(0 0 1)", "termination": "half a plane of NiP, with 4 Nb at 1.24 Å beneath it as cut"}, "method": {"name": "r²SCAN on a slab", "program": "dft", "known_error": "In our r²SCAN tests, work functions were 0.2 eV too low on average and up to 0.7 (37 faces of 16 crystals), and five elements' mean surface energies within 21% of measurement; compounds' are untested."}, "notes": ["The slab has no spin, so any moment that Ni would take up at the face is left out.", "The surface stress is rough: in our test on one face of a metal, it went from 0.8 to 1.9 N/m with the mesh and the thickness.", "The cut leaves half of one plane on each side, and a face that ends in a whole plane can have very different values.", "The slab is bare and stoichiometric. A learned potential (PET-OMat) chose its cut and starting positions, from which r²SCAN relaxed it. A reconstruction may have been missed, and no other thickness was tried.", "The remaining notes are on the crystal's structure and ground state.", "A real form can lie above another if it is made at high pressure or temperature. DFT can also misrank two forms, as r²SCAN puts rutile above anatase, and hcp Co above bcc."], "caution": "The crystal's structure or ground state is in some doubt; see the notes after the results.", "values": {"surface_energy_J_per_m2": 2.45, "work_function_eV": 4.31, "tensile_surface_stress_averaged_over_directions_N_per_m": 2.0, "outer_atoms_move_out_from_slab_middle_A": {"Ni": -0.07, "P": -0.13}}, "structure": {"cell": {"a": 6.142, "c": 4.963}, "sites": [["Nb", "8m", 0.1625, 0.3381, 0], ["Ni", "2a", 0, 0, 0.25], ["P", "2c", 0.5, 0.5, 0.25]], "relaxed_in": "r²SCAN", "starting_structure": "a calculated one from the Materials Project", "slab": {"atoms": 72, "thickness_A": 14.9, "surface_cell": {"a": 6.14, "b": 12.28, "gamma": 90.0}}}, "ground_state": {"method": "r²SCAN", "program": "dft", "energy_above_hull_meV_per_atom": 107, "magnetic_order": "none"}, "notes_on_the_results": {"notes": ["The cut breaks 31.8 Nb–Nb (2.91 to 3.18 Å), 10.6 Nb–Ni (2.62 Å), 10.6 Nb–P (2.61 Å), 2.7 Ni–Ni (2.48 Å) and 2.7 P–P (2.48 Å) bonds per nm², for the two new faces together.", "Another cut of this face gives 2.46 J/m², as the mean of its two sides.", "The remaining notes are on the crystal's structure and ground state.", "The crystal lies 107 meV per atom above another structure of this formula, one from our own calculations in space group P4/nbm."]}, "run_times": {"this_property": ["The learned potential PET-OMat, first guess at the structure, which DFT may not use (12 atoms): 8 s on 4 vCPUs (AMD EPYC).", "The learned potential PET-OMat, screening and relaxations of candidate slabs, 3 runs (at most 112 atoms): from 30 s (1 face) to 3.7 min (13 faces) on 16 vCPUs, summing to 4.8 min.", "r²SCAN relaxation in a fixed cell, 3 runs (cell with vacuum): from 65 s (36 atoms, 36 k-points, 7 steps) to 4.7 min (72 atoms, 18 k-points, 8 steps) on 16 vCPUs (Intel Xeon), summing to 7.7 min.", "r²SCAN single point, 4 runs: from 51 s (36 atoms, 81 k-points, cell with vacuum) to 4.9 min (72 atoms, 45 k-points, cell with vacuum) on 16 vCPUs (Intel Xeon), summing to 9.1 min.", "r²SCAN single point, 5 runs: from 24 s (12 atoms, 1,134 k-points) to 3.6 min (24 atoms, 99 k-points, cell with vacuum) on 4 vCPUs, summing to 6.1 min.", "r²SCAN relaxation in a fixed cell, 2 runs (24 atoms, 48 k-points, cell with vacuum): 97 s (5 steps) and 1.7 min (8 steps) on 4 vCPUs.", "Together these used 6.4 vCPU-hours.", "These runs were for 5 cuts of its faces together."]}}